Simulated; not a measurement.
{"formula": "CuP4O11", "space_group": "P-1", "property": "electronic permittivity and Born charges", "method": {"name": "HSE06 perturbation theory, with the ions held, on the structure from r²SCAN, in its magnetic order", "program": "dft", "known_error": "In our tests of HSE06 on 15 magnetic insulators, beside four in which it gave no value or didn't finish, the electronic permittivity was typically 6% from the measured one, and no crystal's mean error was much over 10%, except in two compounds of Eu, whose values were 20 and 51% too high."}, "notes": ["The indices and the reflectance, at normal incidence, hold well below the gap and above the vibrations, and the polarisability is by Clausius and Mossotti's relation. A single permittivity is a mean over directions, and the single index and the reflectance follow from the mean electronic permittivity. The principal indices are listed lowest first, and the birefringence is their spread.", "Tensors have x along a and y in the plane of a and b, and a Born tensor is that of the atom at its site's listed position, with a row for each direction of the field. An element's sites are numbered in the structure's order.", "The structure's stability wasn't tested in HSE06.", "The remaining notes are on the crystal's structure and ground state.", "r²SCAN can choose the wrong magnetic order, or give one to a crystal that really has none."], "caution": "Some of these results are doubtful; see the notes after them.", "structure": {"cell": {"a": 9.212, "b": 9.274, "c": 10.53, "alpha": 69.52, "beta": 70.53, "gamma": 89.46}, "sites": [["Cu", "2i", 0.227, 0.2733, 0.4994], ["Cu", "2i", 0.2551, 0.7734, 0.9842], ["P", "2i", 0.0924, 0.2385, 0.0953], ["P", "2i", 0.0937, 0.4528, 0.2514], ["P", "2i", 0.0944, 0.9019, 0.2367], ["P", "2i", 0.2381, 0.5845, 0.6125], ["P", "2i", 0.2554, 0.9195, 0.4371], ["P", "2i", 0.4103, 0.0937, 0.7143], ["P", "2i", 0.4189, 0.2364, 0.9296], ["P", "2i", 0.4503, 0.5808, 0.777], ["O", "2i", 0.0407, 0.7231, 0.9487], ["O", "2i", 0.0559, 0.198, 0.6879], ["O", "2i", 0.0731, 0.0797, 0.2224], ["O", "2i", 0.0788, 0.3522, 0.401], ["O", "2i", 0.0818, 0.5258, 0.7477], ["O", "2i", 0.1538, 0.3566, 0.1462], ["O", "2i", 0.1746, 0.0373, 0.4837], ["O", "2i", 0.1909, 0.6046, 0.1761], ["O", "2i", 0.1934, 0.9114, 0.0897], ["O", "2i", 0.1972, 0.8589, 0.3393], ["O", "2i", 0.2377, 0.24, 0.9611], ["O", "2i", 0.2549, 0.5307, 0.4948], ["O", "2i", 0.2485, 0.7674, 0.5705], ["O", "2i", 0.2924, 0.9581, 0.808], ["O", "2i", 0.3355, 0.6305, 0.8848], ["O", "2i", 0.3658, 0.536, 0.681], ["O", "2i", 0.3793, 0.2203, 0.5969], ["O", "2i", 0.3992, 0.323, 0.3154], ["O", "2i", 0.433, 0.9722, 0.3543], ["O", "2i", 0.4642, 0.1543, 0.0534], ["O", "2i", 0.4708, 0.1743, 0.8036], ["O", "2i", 0.4884, 0.4109, 0.8576]], "relaxed_in": "r²SCAN", "starting_structure": "a measured one from the Crystallography Open Database"}, "values": {"electronic_permittivity": 2.57, "refractive_index": 1.6, "principal_refractive_indices": [1.587, 1.599, 1.619], "birefringence": 0.032, "reflectance_below_the_gap": 0.054, "electronic_polarisability_Å3_per_formula_unit": 16.1, "electronic_permittivity_tensor": [[2.55, -0.01, -0.03], [-0.01, 2.55, -0.03], [-0.03, -0.03, 2.6]], "born_charges_e": [{"site": "Cu1", "mean": 2.41, "tensor": [[2.57, -0.11, -0.18], [0.05, 2.1, -0.26], [0.22, 0.02, 2.57]]}, {"site": "Cu2", "mean": 2.4, "tensor": [[2.04, 0.1, -0.25], [-0.13, 2.57, -0.13], [0.03, 0.19, 2.59]]}, {"site": "P1", "mean": 3.7, "tensor": [[3.53, -0.42, -0.34], [0.12, 4.0, -0.4], [0.04, 0.26, 3.58]]}, {"site": "P2", "mean": 3.75, "tensor": [[3.63, 0.05, 0.47], [0.18, 3.91, 0.22], [-0.8, -0.06, 3.7]]}, {"site": "P3", "mean": 3.81, "tensor": [[3.75, 0.17, 0.14], [0.08, 3.81, 0.48], [-0.04, -0.72, 3.85]]}, {"site": "P4", "mean": 3.68, "tensor": [[4.13, -0.23, -0.3], [0.11, 3.42, 0.27], [0.31, -0.75, 3.48]]}, {"site": "P5", "mean": 3.76, "tensor": [[3.91, 0.52, 0.04], [-0.59, 3.54, -0.33], [-0.07, -0.06, 3.82]]}, {"site": "P6", "mean": 3.76, "tensor": [[3.78, -0.65, 0.04], [0.63, 3.56, 0.05], [-0.11, 0.06, 3.93]]}, {"site": "P7", "mean": 3.74, "tensor": [[3.4, -0.12, 0.41], [0.07, 4.17, 0.19], [-0.77, -0.07, 3.64]]}, {"site": "P8", "mean": 3.78, "tensor": [[3.8, 0.64, 0.09], [-0.47, 3.77, -0.14], [-0.12, -0.23, 3.77]]}, {"site": "O1", "mean": -1.32, "tensor": [[-1.89, 0.04, -0.25], [-0.02, -1.03, 0.06], [-0.27, -0.03, -1.04]]}, {"site": "O2", "mean": -1.5, "tensor": [[-1.71, -0.37, 0.66], [-0.31, -1.15, 0.17], [0.7, 0.31, -1.63]]}, {"site": "O3", "mean": -1.76, "tensor": [[-0.95, 0.38, -0.12], [0.38, -2.82, 0.87], [-0.16, 0.92, -1.51]]}, {"site": "O4", "mean": -1.49, "tensor": [[-1.54, 0.22, -0.7], [0.08, -1.07, 0.25], [-0.36, 0.34, -1.86]]}, {"site": "O5", "mean": -1.7, "tensor": [[-2.7, 0.16, 0.72], [0.13, -0.88, -0.03], [0.82, 0.03, -1.51]]}, {"site": "O6", "mean": -1.78, "tensor": [[-1.07, -0.25, -0.13], [-0.46, -2.76, -1.04], [-0.15, -1.07, -1.51]]}, {"site": "O7", "mean": -1.31, "tensor": [[-1.07, 0.06, 0.07], [0.21, -1.78, -0.2], [0.08, -0.25, -1.06]]}, {"site": "O8", "mean": -1.51, "tensor": [[-1.09, -0.3, 0.18], [-0.36, -1.8, 0.65], [0.33, 0.67, -1.64]]}, {"site": "O9", "mean": -1.5, "tensor": [[-1.02, 0.02, 0.29], [0.19, -1.58, -0.74], [0.35, -0.38, -1.91]]}, {"site": "O10", "mean": -1.77, "tensor": [[-2.33, -0.6, -1.21], [-0.26, -1.12, -0.34], [-1.06, -0.4, -1.85]]}, {"site": "O11", "mean": -1.7, "tensor": [[-2.35, 0.42, 0.78], [0.3, -1.05, -0.16], [1.18, -0.27, -1.71]]}, {"site": "O12", "mean": -1.27, "tensor": [[-1.01, -0.02, 0.04], [-0.11, -1.61, -0.38], [-0.07, -0.2, -1.2]]}, {"site": "O13", "mean": -1.76, "tensor": [[-0.98, 0.12, -0.09], [0.27, -2.47, 0.88], [-0.25, 1.3, -1.82]]}, {"site": "O14", "mean": -1.47, "tensor": [[-1.16, -0.2, 0.22], [-0.36, -1.53, 0.68], [0.25, 0.66, -1.74]]}, {"site": "O15", "mean": -1.5, "tensor": [[-1.17, 0.12, 0.29], [0.46, -1.73, -0.69], [0.39, -0.59, -1.6]]}, {"site": "O16", "mean": -1.78, "tensor": [[-2.71, -0.39, -1.06], [-0.17, -1.03, -0.18], [-1.1, -0.2, -1.59]]}, {"site": "O17", "mean": -1.51, "tensor": [[-1.68, 0.46, -0.66], [0.08, -1.13, 0.32], [-0.55, 0.43, -1.72]]}, {"site": "O18", "mean": -1.52, "tensor": [[-1.74, -0.29, 0.7], [-0.18, -1.06, 0.2], [0.72, 0.22, -1.74]]}, {"site": "O19", "mean": -1.77, "tensor": [[-2.73, 0.49, 0.96], [0.42, -1.09, -0.17], [1.03, -0.23, -1.48]]}, {"site": "O20", "mean": -1.29, "tensor": [[-1.53, 0.06, -0.36], [0.05, -1.07, 0.13], [-0.16, 0.11, -1.27]]}, {"site": "O21", "mean": -1.8, "tensor": [[-1.09, -0.26, -0.33], [-0.57, -2.25, -1.3], [-0.4, -1.11, -2.05]]}, {"site": "O22", "mean": -1.79, "tensor": [[-1.04, 0.15, -0.14], [0.18, -2.85, 1.07], [-0.03, 1.09, -1.47]]}]}, "ground_state": {"method": "r²SCAN", "program": "dft", "energy_above_hull_meV_per_atom": 0, "magnetic_order": "ferromagnetic", "kind_of_order_is_decided_in_this_method": false}, "notes_on_the_results": {"notes": ["Where the gap without exact exchange is narrow or closed, as it is here, HSE06's electronic permittivity can be far off.", "The remaining notes are on the crystal's structure and ground state.", "The magnetic order is undecided, since the lowest states are too close to rank with confidence.", "Without a U, the gap in r²SCAN of a compound with moments on an open d shell can be several times too narrow."]}, "run_times": {"this_property": ["HSE06 single point (64 atoms, 12 k-points, spin-polarised): 2.2 min on 16 vCPUs (AMD EPYC).", "HSE06 DFPT permittivity and Born charges with their ground state (64 atoms, 12 k-points, further k-points of its own for the field's response, spin-polarised): 58 min on 32 vCPUs (Intel Xeon).", "Together these used 32 vCPU-hours."]}}